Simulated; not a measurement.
{"formula": "VSb3(PO4)4", "space_group": "Pm", "property": "Bader charges", "method": {"name": "r²SCAN+U (U = 1 eV on V), with Bader's analysis of the density", "program": "our DFT code", "known_error": "In our tests on over 100 crystals, our DFT code's and VASP's mean charges of an element differed by 0.01 e in the median, and by about 0.3 e at most, in perchlorates, where our DFT code's match a calculation with all the electrons."}, "notes": ["Sites are numbered by element in the order of the structure's list, and are given only where an element's atoms differ by 0.05 e or more.", "A Bader charge is not an oxidation state: in a salt it's usually smaller, and in an alloy it also counts how the atoms share the space.", "Our own script averages the atoms' charges, and gives any maximum of the density on a bond between two like atoms of a non-metal or metalloid to those atoms.", "The values leave out spin–orbit coupling.", "The remaining notes are on the crystal's structure and ground state.", "In our tests on oxides, the gap in r²SCAN with a U missed measured ones by 0.5 eV on average, and was about as often too wide as too narrow.", "r²SCAN+U can choose the wrong magnetic order, or give one to a crystal that really has none."], "caution": "The crystal's structure or ground state is in some doubt; see the notes after the results.", "structure": {"cell": {"a": 4.961, "b": 6.55, "c": 9.985, "beta": 97.23}, "sites": [["V", "1a", 0.0078, 0, -0.0017], ["Sb", "1a", 0.1027, 0, 0.4416], ["Sb", "1b", 0.5939, 0.5, 0.1039], ["Sb", "1b", 0.694, 0.5, 0.589], ["P", "1a", 0.6165, 0, 0.175], ["P", "1a", 0.6987, 0, 0.6795], ["P", "1b", 0.036, 0.5, 0.8961], ["P", "1b", 0.0942, 0.5, 0.3695], ["O", "1a", 0.3094, 0, 0.1524], ["O", "1a", 0.7128, 0, 0.3265], ["O", "1a", 0.7849, 0, 0.8316], ["O", "1a", 0.9724, 0, 0.6179], ["O", "1b", 0.026, 0.5, 0.7411], ["O", "1b", 0.3995, 0.5, 0.3775], ["O", "1b", 0.7324, 0.5, 0.9256], ["O", "1b", 0.9753, 0.5, 0.2212], ["O", "2c", 0.1754, 0.3045, 0.9567], ["O", "2c", 0.5328, 0.1888, 0.6318], ["O", "2c", 0.7464, 0.1775, 0.1012], ["O", "2c", 0.9817, 0.3197, 0.4494]], "relaxed_in": "r²SCAN+U (U = 1 eV on V)", "starting_structure": "a calculated one from the Alexandria database"}, "values": {"mean_charges_e": {"V": 2.06, "Sb": 2.14, "P": 3.87, "O": -1.5}, "charges_of_unlike_sites_e": {"O1": -1.52, "O2": -1.5, "O3": -1.47, "O4": -1.47, "O5": -1.49, "O6": -1.54, "O7": -1.47, "O8": -1.51, "O9": -1.51, "O10": -1.51, "O11": -1.48, "O12": -1.49}, "mean_basin_volumes_Å3": {"V": 9.4, "Sb": 17.5, "P": 2.8, "O": 15.5}}, "ground_state": {"method": "r²SCAN+U", "program": "our DFT code", "energy_above_hull_meV_per_atom": 88, "magnetic_order": "ferromagnetic", "kind_of_order_is_decided_in_this_method": false}, "notes_on_the_results": {"notes": ["The remaining notes are on the crystal's structure and ground state.", "The magnetic order is undecided, since the lowest states are too close to rank with confidence."]}, "run_times": {"this_property": ["Our DFT code, r²SCAN+U single point with Bader charges (24 atoms, 140 k-points, spin-polarised): 74 s on 16 vCPUs (AMD EPYC)."]}}